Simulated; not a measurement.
{"formula": "SrAs", "space_group": "P-62m", "property": "point defect", "of": {"defect": "interstitial H"}, "method": {"name": "HSE06 supercell at one k-point, with the atoms held where r²SCAN+rVV10 left them after a search in PBEsol, and corrected for its size", "program": "VASP 6.6.1, with our DFT code for the band gap and the permittivities, and pydefect 0.10.1 for the correction", "known_error": "Hydrogen's levels were 0.09 eV from measured ones on average in eight semiconductors."}, "notes": ["Charges from +1 to −1 were calculated, in a supercell of 48 atoms whose images lie 10.3 Å apart. There, at one mean-value k-point, away from Γ, VASP relaxed 13 defect structures with PBEsol, and then, with r²SCAN+rVV10, the best at each charge that the defect held. A relaxation stops, often at its first step in the second functional, once it is predicted to gain under 4 meV more in the first or 8 meV in the second, and that gain is counted. One that runs out of steps may have up to 50 meV left. The size correction (after Kumagai and Oba) uses a static permittivity of 9.4 to 15.6 by axis.", "Only its likeliest places were calculated, so a lower one may have been missed. Only the nearest neighbours are listed, so longer bonds may be left out."], "caution": "Some of these results are doubtful; see the notes after them.", "structure": {"cell": {"a": 8.268, "c": 6.188}, "sites": [["Sr", "3f", 0.3116, 0, 0], ["Sr", "3g", 0.646, 0, 0.5], ["As", "2e", 0, 0, 0.298], ["As", "4h", "1/3", "2/3", 0.2076]], "relaxed_in": "r²SCAN+rVV10", "starting_structure": "a calculated one from the Materials Project"}, "values": {"host_band_gap_eV": 0.65, "stable_charges": [1, -1], "further_charges_may_be_stable": true, "transition_levels": [{"charges": "+1/-1", "above_valence_band_eV": 0.08, "below_conduction_band_eV": 0.57}]}, "ground_state": {"method": "r²SCAN+rVV10", "program": "our DFT code", "energy_above_hull_meV_per_atom": 0, "magnetic_order": "none"}, "notes_on_the_results": {"notes": ["VASP then ran HSE06 on three of the defect's structures and on the perfect cell, with the atoms held. Those are the states that were stable in r²SCAN or might become so, and the hybrid hasn't tested any other charge. The valence-band top is the perfect cell's highest level, moved by r²SCAN's step from its k-point to the true top, and the gap of 0.7 eV is HSE06's by our DFT code.", "As the Fermi level rises through the gap, the defect's charge goes from +1 to −1. (+1/−1) lies 0.08 eV above the valence-band top and 0.57 eV below the conduction-band bottom. It takes more than one electron at once, but there the charge 0 lies 0.06 eV higher, so near that a negative U isn't shown.", "Counting from the valence-band top, the study from r²SCAN+rVV10's energies, in the same gap, has (0/−1) not settled.", "At a charge of +1, it has 1 As at 1.59 Å. At a charge of −1, it has 2 As at 1.79 Å.", "Not every starting structure settled in the search for a distortion that traps a hole at a charge of −1, so a lower state at a charge of 0 may have been missed.", "The level (+1/−1) lies so near the valence-band top that the charge +1 may not be stable.", "The remaining notes are on the crystal's structure and ground state.", "In r²SCAN+rVV10, a gap as narrow as this crystal's is often half the real one, or less."]}, "run_times": {"this_property": ["Our DFT code, r²SCAN single point, 2 runs (12 atoms): 14 s (36 k-points) and 22 s (150 k-points) on 4 vCPUs (AMD EPYC).", "Our DFT code, r²SCAN single point with band energies (12 atoms, 80 k-points, bands at 64 k-points): 15 s on 16 vCPUs (AMD EPYC).", "Our DFT code, r²SCAN single point with band energies, 3 runs (12 atoms, 80 k-points): from 16 s (bands at 6 k-points) to 21 s (bands at 12 k-points) on 4 vCPUs (AMD EPYC), summing to 54 s.", "Our DFT code, HSE06 single point with band energies (12 atoms, 80 k-points, bands at 1 k-point): 72 s on 16 vCPUs (AMD EPYC).", "Our DFT code, r²SCAN DFPT Γ-point phonons, permittivity and Born charges with their ground state (12 atoms, 80 k-points, 252-point k-mesh for the density and further k-points of its own for the field's response): 2.8 min on 16 vCPUs (AMD EPYC).", "pydefect, finite-size charge corrections, 18 runs: 2 to 5 s each on 4 vCPUs, summing to 45 s.", "Its runs, timed or not, include those on the perfect crystal, and the semilocal search for the defect's structures."]}}